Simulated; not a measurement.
{"formula": "Zr2InN", "space_group": "P6_3/mmc", "property": "surface energy and work function", "of": {"face": "(1 0 -1 0)", "terminations": ["2 N, with Zr2In at 0.95 Å beneath it as cut", "Zr2In, with Zr2In at 0.95 Å beneath it as cut"]}, "method": {"name": "r²SCAN on a slab", "program": "dft", "known_error": "In our r²SCAN tests, work functions were 0.2 eV too low on average and up to 0.7 (37 faces of 16 crystals), and five elements' mean surface energies within 21% of measurement; compounds' are untested."}, "notes": ["The surface stress is rough: in our test on one face of a metal, it went from 0.8 to 1.9 N/m with the mesh and the thickness.", "The cut breaks 20.4 Zr–Zr (3.14 to 3.29 Å), 12.2 Zr–N (2.27 Å), 8.2 In–In (3.29 Å) and 8.2 Zr–In (3.12 Å) bonds per nm², for the two new faces together.", "The slab's two sides differ, so its energy and stress are their means, and any pair of numbers is in the order of the terminations.", "The slab is bare and stoichiometric. A learned potential (PET-OMat) chose its cut and starting positions, from which r²SCAN relaxed it, with its middle held. A reconstruction may have been missed, and no other thickness was tried."], "values": {"mean_surface_energy_J_per_m2": 1.77, "work_function_eV": [4.16, 3.7], "mean_tensile_surface_stress_averaged_over_directions_N_per_m": 0.2, "outer_atoms_move_out_from_slab_middle_A": [{"N": -0.29}, {"Zr": -0.09, "In": -0.11}]}, "structure": {"cell": {"a": 3.29, "c": 14.915}, "sites": [["Zr", "4f", "1/3", "2/3", 0.5839], ["In", "2c", "1/3", "2/3", 0.25], ["N", "2a", 0, 0, 0]], "relaxed_in": "r²SCAN", "starting_structure": "a calculated one from the Materials Project", "slab": {"atoms": 32, "thickness_A": 11.4, "surface_cell": {"a": 3.29, "b": 14.92, "gamma": 90.0}}}, "ground_state": {"method": "r²SCAN", "program": "dft", "energy_above_hull_meV_per_atom": 0, "magnetic_order": "none"}, "notes_on_the_results": {"notes": ["Another cut of this face gives 1.75 J/m²."]}, "run_times": {"this_property": ["The learned potential PET-OMat, first guess at the structure, which DFT may not use (8 atoms): 11 s on 4 vCPUs (AMD EPYC).", "The learned potential PET-OMat, screening and relaxations of candidate slabs, 3 runs (at most 112 atoms): from 44 s (1 face) to 4.3 min (13 faces) on 16 vCPUs, summing to 5.8 min.", "r²SCAN relaxation in a fixed cell (8 atoms, 121 k-points, cell with vacuum, 4 steps): 45 s on 4 vCPUs (AMD EPYC).", "r²SCAN relaxation in a fixed cell, 4 runs (cell with vacuum, 6 steps): from 2.6 min (32 atoms, 33 k-points) to 15 min (64 atoms, 22 k-points) on 16 vCPUs (AMD EPYC), summing to 29 min.", "r²SCAN single point, 4 runs (8 atoms): from 6 s (1,445 k-points) to 56 s (1,632 k-points) on 4 vCPUs (AMD EPYC), summing to 1.8 min.", "r²SCAN single point, 5 runs: from 59 s (16 atoms, 816 k-points) to 3.7 min (64 atoms, 34 k-points, cell with vacuum) on 16 vCPUs (AMD EPYC), summing to 8.8 min.", "Together these used 12 vCPU-hours.", "These runs were for 5 cuts of its faces together."]}}